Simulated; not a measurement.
{"formula": "SrSO4", "space_group": "Pnma", "property": "the elastic constants, and the bulk, shear and Young's moduli", "method": {"name": "small strains, starting from the crystal as relaxed in PBEsol", "program": "our DFT code", "run_in": "PBEsol", "as_run": ["Our DFT code strained the relaxed crystal, in PBEsol."], "in_general": "The cell is strained slightly along each independent direction, its atoms are relaxed, and the elastic constants are read from the stresses, in the ground state's own method and magnetic order. The moduli are Hill's means for a dense polycrystal at 0 K. They say how a perfect crystal gives at first, and nothing of when it yields or breaks. Our DFT code, VASP or ABINIT gives the forces and stresses, and our own scripts fit the constants to them. Outside our DFT code they also relax the atoms, and they correct VASP's stress for its cutoff."}, "notes": ["Our DFT code strained the relaxed crystal, in PBEsol."], "caution": "Some of these results are doubtful; see the notes after them.", "structure": {"cell": {"a": 8.327, "b": 5.339, "c": 6.858}, "sites": [["Sr", "4c", 0.1841, 0.25, 0.1571], ["S", "4c", 0.0625, 0.25, 0.6838], ["O", "4c", 0.1958, 0.25, 0.5402], ["O", "4c", 0.4035, 0.25, 0.9099], ["O", "8d", 0.0781, 0.0231, 0.8112]], "relaxed_in": "PBEsol", "starting_structure": "a measured one from the Crystallography Open Database"}, "values": {"bulk_modulus_in_GPa": null, "shear_modulus_in_GPa": null, "Young's_modulus_in_GPa": null}, "notes_on_the_results": {"notes": ["Stiffness: a strain of about 1% moves atoms by up to 0.24 Å, too far for the stresses to be taken as linear in it, so there are no reliable elastic constants. The crystal is very soft along that motion, or unstable. Atoms of the site O2 move furthest, one of them roughly along [02−1], under the strain ε₁ = +1%, ε₄ = +1.5% (x along a and y in the plane of a and b).", "A linear fit to the stresses all the same gives, in GPa, C₁₁ = 109, C₁₂ = 49.2, C₁₃ = 51.1, C₂₂ = 92.5, C₂₃ = 36.8, C₃₃ = 119, C₄₄ = −5.5, C₅₅ = 40.2, C₆₆ = 20.6 (atoms relaxed under strains of about 1%, x along a and y in the plane of a and b). By those the crystal would be mechanically unstable. These numbers may be far off, and don't count as results."]}, "run_times": {"this_calculation": ["Our DFT code, PBEsol relaxation in a fixed cell for the elastic constants, 6 runs (24 atoms, 72 k-points): from 38 s (6 steps) to 1.8 min (14 steps) on 16 vCPUs (AMD EPYC), summing to 6.4 min."]}}